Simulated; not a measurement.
{"formula": "LiTaO3", "space_group": "R3c", "property": "sound speeds, the Debye temperature, and rough estimates of the thermal conductivity", "method": {"name": "Christoffel's equation for sound, starting from the crystal as relaxed in PBEsol", "program": "dft", "run_in": "PBEsol", "by_quantity": ["Debye temperature, longitudinal speed of sound, transverse speed of sound: PBEsol, from the elastic constants"], "in_general": "The elastic constants, from strained cells in the ground state's own method, give the speeds and the Debye temperature. Cahill's model gives the conductivity of a glass, and Slack's formula a rough one for the crystal, with no scattering calculated and the anharmonicity guessed from Poisson's ratio. In our test on 51 measured crystals, with r²SCAN's elastic constants, Slack's was typically off by a factor of 2.6, either way. The ground state's own program gives the stresses. Our own scripts fit the elastic constants to them, and apply the published formulas."}, "structure": {"cell": {"a": 5.14, "c": 13.772}, "sites": [["Li", "6a", 0, 0, 0], ["Ta", "6a", 0, 0, 0.217], ["O", "18b", 0.0482, 0.3439, 0.2866]], "relaxed_in": "PBEsol", "starting_structure": "a measured one from the Crystallography Open Database"}, "values": {"longitudinal_sound_speed_of_a_polycrystal_in_km/s": 5.74, "shear_sound_speed_of_a_polycrystal_in_km/s": 3.44, "Debye_mean_of_the_sound_speeds_in_km/s": 3.81, "highest_sound_speed_in_any_direction_in_km/s": 6.02, "lowest_sound_speed_in_any_direction_in_km/s": 3.3, "acoustic_impedance_of_a_polycrystal_in_MRayl": 42.8, "Debye_temperature_from_the_elastic_constants_in_K": 517, "least_lattice_thermal_conductivity_at_300_K_by_Cahill's_model_in_W/(m_K)": 1.24, "lattice_thermal_conductivity_at_300_K_by_Slack's_formula_in_W/(m_K)": 18.1}, "notes_on_the_results": {"notes": ["Sound, from the elastic constants by the DFT code's PBEsol: in a polycrystal 5.74 km/s lengthwise and 3.44 in shear, from a bulk modulus of 128 GPa, a shear modulus of 88.5 GPa and a density of 7.46 g/cm³. Its acoustic impedance is 42.8 MRayl.", "The three waves' speeds in km/s are 5.55, 3.66 and 3.31 along a; 6.02, 3.51 and 3.51 along c. Over all directions they range from 3.30 to 6.02.", "Debye temperature: 517 K, from a mean speed of 3.81 km/s, which is over the single crystal's directions and weights the slowest waves most.", "Cahill's model gives 1.24 W/(m K) at 300 K for the conductivity that its lattice would have as a glass, which is roughly the least that it could have.", "Slack's formula gives 18 W/(m K) at 300 K, for 10 atoms in the primitive cell and a Grüneisen parameter of 1.36, which is only guessed from Poisson's ratio, 0.22. No scattering of phonons was calculated."]}, "run_times": {"this_calculation": ["PBEsol relaxation in a fixed cell for the elastic constants, 5 runs (10 atoms, 6×6×6 k-mesh): from 6 s (2 steps) to 17 s (7 steps) on 4 vCPUs (AMD EPYC), summing to 69 s."]}}